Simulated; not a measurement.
{"formula": "Rb5GeP3", "space_group": "Pnma", "property": "relaxed structure and formation energy", "method": {"name": "r²SCAN+rVV10", "program": "dft"}, "notes": ["A learned potential took the relaxation's first steps, and DFT finished it. No distortion of lower symmetry was looked for, except any that an order of spins or orbitals brings, so the crystal may be unstable against one.", "The hull is built from a list of measured and predicted phases of these elements, in the same method. Most of those were relaxed by a learned potential and then loosely by DFT, which in a few left the potential's cell as it was.", "A label such as Rb1 counts that element's sites, in the structure's order.", "The formation energy is relative to bcc Rb, diamond Ge and black P (measured enthalpies usually start from red P or else from white P, which lies higher)."], "caution": "Some of these results are doubtful; see the notes after them.", "values": {"formation_energy_eV_per_atom": -0.485, "energy_above_hull_meV_per_atom": 0, "cohesive_energy_eV_per_atom": 2.58, "band_gap_eV": 0.98, "gap_is_direct": false, "least_direct_gap_eV": 1.21, "density_g_per_cm3": 3.39, "volume_Å3_per_atom": 32.29, "magnetic_order": "none", "dimensions_of_bonding": 3, "is_polar": false, "nearest_neighbours_Å": {"Ge–P": 2.26, "Rb–P": 3.36, "Rb–Rb": 3.45}, "neighbours": {"Rb1": "8 Rb at 3.45 to 4.44 Å and 6 P (2 at 3.60, 1 at 3.80 and 3 at 3.82 Å) [distorted RbP₆ trigonal prism]", "Rb2": "5 P (1 at 3.51, 2 at 3.57 and 2 at 3.72 Å), 8 Rb at 3.66 to 4.44 Å and 2 Ge at 3.67 Å", "Rb3": "5 P (4 at 3.39 to 3.47 and 1 at 3.97 Å) and 4 Rb (2 at 3.49, 1 at 3.66 and 1 at 3.91 Å)", "Rb4": "5 P (1 at 3.36, 2 at 3.46 and 2 at 3.69 Å), 6 Rb at 3.49 to 4.05 Å and 2 Ge at 3.53 Å", "Rb5": "6 Rb (2 at 3.45 and 4 at 3.91 to 4.28 Å), 6 P at 3.47 to 4.02 Å and 2 Ge at 3.68 Å [distorted RbP₆ trigonal prism]", "Ge": "3 P (2 at 2.26 and 1 at 2.28 Å) and 6 Rb (2 at 3.53, 2 at 3.67 and 2 at 3.68 Å) [GeP₃ trigonal plane]", "P1, P2 and P3": "1 Ge at 2.26 to 2.28 Å and 9 Rb at 3.36 to 4.02 Å"}, "lowest_mixture_of_other_formulas": [{"formula": "Rb5P4", "space_group": "C2/m", "share_of_atoms": 0.714, "formation_energy_eV_per_atom": -0.521, "structure_is_by_analogy": true}, {"formula": "RbGe", "space_group": "P-43n", "share_of_atoms": 0.222, "formation_energy_eV_per_atom": -0.284, "structure_is_from": "the Materials Project"}, {"formula": "Rb3P", "space_group": "P6_3/mmc", "share_of_atoms": 0.064, "formation_energy_eV_per_atom": -0.301, "structure_is_by_analogy": true}], "energy_above_that_mixture_meV_per_atom": -31}, "measured": ["Measured at an unlisted temperature: a = 13.966 Å, b = 5.582 Å and c = 15.256 Å (Zeitschrift für Kristallographie 197, 263, 1991; COD 1008461). The relaxed volume is 2.2% smaller. In the measured cell, the relaxed fractional coordinates put every atom within 0.06 Å of its measured place.", "Measured: volume 33.04 Å³/atom (diffraction)."], "structure": {"cell": {"a": 13.855, "b": 5.535, "c": 15.161}, "sites": [["Rb", "4c", 0.0539, 0.25, 0.1529], ["Rb", "4c", 0.0662, 0.25, 0.4458], ["Rb", "4c", 0.1164, 0.25, 0.6826], ["Rb", "4c", 0.2809, 0.25, 0.2869], ["Rb", "4c", 0.3554, 0.25, 0.5455], ["Ge", "4c", 0.2613, 0.25, 0.926], ["P", "4c", 0.1, 0.25, 0.9057], ["P", "4c", 0.3135, 0.25, 0.067], ["P", "4c", 0.3663, 0.25, 0.8105]], "relaxed_in": "r²SCAN+rVV10", "before_relaxation": {"source": "a calculated one from the Materials Project", "space_group": "Pnma", "cell": {"a": 15.212, "b": 5.454, "c": 14.945}, "sites": [["Rb", "4c", 0.027, 0.25, 0.1281], ["Rb", "4c", 0.0683, 0.25, 0.427], ["Rb", "4c", 0.0899, 0.25, 0.6794], ["Rb", "4c", 0.2726, 0.25, 0.2714], ["Rb", "4c", 0.3139, 0.25, 0.5549], ["Ge", "4c", 0.276, 0.25, 0.9159], ["P", "4c", 0.1266, 0.25, 0.907], ["P", "4c", 0.3395, 0.25, 0.0526], ["P", "4c", 0.362, 0.25, 0.7909]]}}, "notes_on_the_results": {"notes": ["The crystal's relaxation moved far from the starting structure.", "No moments survive from a start with parallel spins.", "The band gap is indirect, from a point near k = (0.33, 0, 0) to the zone-boundary point k = (0, 0.5, 0). The least direct gap lies at Γ. Here k is in the reciprocal axes of the conventional cell.", "At its size, the gap in r²SCAN+rVV10 is typically 20 to 40% too narrow, by our tests, and can be under half the real one."], "on_the_method": {"known_error": "On compounds with a large volume per atom in our tests, it missed measured formation enthalpies by 0.06 eV per atom and volumes by 1.7% on average. Its competing phases and elements may have used any of our builds. Put on one zero, their energies agreed within 0.13 meV per atom in nine of ten, but about one magnetic run in fifty ended in another state."}}, "run_times": {"relaxation_and_ground_state": ["The learned potential PET-MAD, first guess at the structure, which DFT may not use (36 atoms): 13 s on 4 vCPUs (AMD EPYC).", "r²SCAN+rVV10 single point, 2 runs (36 atoms): 19 s (40 k-points) and 21 s (12 k-points, spin-polarised) on 16 vCPUs (AMD EPYC).", "r²SCAN+rVV10 relaxation, 2 runs (36 atoms, 20 k-points): 19 s (2 steps) and 39 s (9 steps) on 16 vCPUs (AMD EPYC).", "r²SCAN+rVV10 single point with band energies, 2 runs (36 atoms, 8 k-points): 24 s (bands at 36 k-points) and 42 s (bands at 37 k-points) on 16 vCPUs (AMD EPYC).", "Together these used 45 vCPU-minutes."]}}